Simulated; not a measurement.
{"formula": "RbGaH2AsO4F3", "space_group": "C2/c", "property": "orbital make-up of the electronic states", "method": {"name": "r²SCAN, with Löwdin's projections of the states", "program": "our DFT code", "known_error": "In our tests on 61 crystals, our DFT code and VASP agreed within 0.05 eV on a centre and 1 point on a share nine times in ten, but another choice of orbitals often changes a share by 10 to 60% of itself, and typically moves a centre by 0.1 eV, or by 0.3 for an early metal's d and 0.7 for a metal's p."}, "notes": ["Our DFT code projects the states on free atoms' orbitals, made orthogonal by Löwdin's method, and our own script averages over energy, so counts and shares are approximate.", "A shell's centre is the mean energy of the middle 80% of its filled states, over all its element's atoms, and its marks are the means around their 10% and 90% points. Its count includes its share of the bonds, so a formally empty shell has one too.", "What a shell has below the lowest energy that is counted, as in the 2s bands of N, O and F, is left out, so its count can be short.", "Energies are from the valence-band top, and states are counted down to −12 eV, or −17 for Rb 4p, Ga 4s and As 4s. A shell may have gaps between its marks, so its centre is a mean and needn't be a level. Weight in a distant band can pull a mark far out, and the centre too.", "The shares of the highest filled and the lowest empty state are means over any states that are degenerate with them. Those within 0.3 eV can differ, since a flatter band nearby can outweigh that state.", "These states are calculated without spin–orbit coupling, which would split Rb 4p.", "The remaining notes are on the crystal's structure and ground state.", "The gap in r²SCAN is typically 20 to 30% too narrow, by our tests."], "caution": "Some of these results are doubtful; see the notes after them.", "structure": {"cell": {"a": 11.887, "b": 8.628, "c": 7.281, "beta": 120.76}, "sites": [["Rb", "4c", 0.25, 0.25, 0], ["Ga", "4a", 0, 0, 0], ["H", "8f", 0.2014, 0.4123, 0.4188], ["As", "4e", 0, 0.3022, 0.25], ["O", "8f", 0.0645, 0.2001, 0.132], ["O", "8f", 0.1214, 0.4236, 0.4286], ["F", "4e", 0, 0.9173, 0.25], ["F", "8f", 0.1735, 0.0661, 0.6095]], "relaxed_in": "r²SCAN", "starting_structure": "a calculated one from the Materials Cloud three-dimensional crystals database, as copied in the data set Massive Atomic Diversity"}, "values": {"filled_shells": {"Rb 4p": {"electrons_per_atom": 6.0, "centre_eV": -7.14, "lower_mark_eV": -7.2, "upper_mark_eV": -6.8}, "Ga 4s": {"electrons_per_atom": 0.4, "centre_eV": -5.66, "lower_mark_eV": -7.2, "upper_mark_eV": -3.2}, "Ga 4p": {"electrons_per_atom": 0.6, "centre_eV": -3.69, "lower_mark_eV": -6.2, "upper_mark_eV": -1.7}, "H 1s": {"electrons_per_atom": 0.3, "centre_eV": -6.16, "lower_mark_eV": -8.7, "upper_mark_eV": -3.5}, "As 4s": {"electrons_per_atom": 0.6, "centre_eV": -8.48, "lower_mark_eV": -9.1, "upper_mark_eV": -5.5}, "As 4p": {"electrons_per_atom": 1.2, "centre_eV": -4.36, "lower_mark_eV": -6.4, "upper_mark_eV": -2.1}, "O 2p": {"electrons_per_atom": 5.0, "centre_eV": -2.05, "lower_mark_eV": -6.3, "upper_mark_eV": -0.2}, "F 2p": {"electrons_per_atom": 5.6, "centre_eV": -2.03, "lower_mark_eV": -4.4, "upper_mark_eV": -0.9}}, "shares_within_0.3_eV_of_the_valence_band_top_percent": {"O 2p": 86, "F 2p": 11, "the rest": 2}, "shares_within_0.3_eV_of_the_conduction_band_bottom_percent": {"As 4s": 15, "O 2p": 15, "Ga 4s": 12, "H 1s": 5, "F 2p": 2, "Ga 4p": 1, "the rest": 48}, "shares_of_the_highest_filled_state_percent": {"O 2p": 86, "F 2p": 12, "the rest": 1}, "shares_of_the_lowest_empty_state_percent": {"As 4s": 14, "O 2p": 13, "Ga 4s": 12, "H 1s": 5, "F 2p": 2, "the rest": 53}}, "ground_state": {"method": "r²SCAN", "program": "our DFT code", "energy_above_hull_meV_per_atom": 0, "magnetic_order": "none"}, "notes_on_the_results": {"notes": ["The highest energy at which Rb 4p holds most of the states is −6.98 eV, and the next band begins 0.25 eV above that.", "The rest of the states lies in shells that aren't named, such as most elements' outer s, or in no orbital, as between the atoms. At the conduction-band bottom it is so large that the named shells are a poor description. Most metals' empty p shells aren't projected on, so their neighbours' counts and shares take in part of that weight."]}, "run_times": {"this_property": ["Our DFT code, r²SCAN single point with density of states (24 atoms, 4×4×4 k-mesh, 9×9×9 k-mesh for the density of states): 46 s on 16 vCPUs (AMD EPYC)."]}}